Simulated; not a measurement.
{"formula": "RhAu4Zn5", "space_group": "P4/mmm", "property": "Mössbauer parameters", "of": {"nucleus": "197Au"}, "method": {"name": "r²SCAN", "program": "dft", "known_error": "Those of linear gold(I) were 11 to 38% too small, and those of square-planar gold(III) up to 1.9 mm/s off, most of all where the measured one is near zero."}, "notes": ["Spin–orbit coupling is left out, which can move the gradients at and beside Au. In our tests it moved some heavy elements' by next to nothing, and Bi's in Bi₂Se₃ by over half."], "caution": "Some of these results are doubtful; see the notes after them.", "values": {"sites": {"Au1": {"isomer_shift_mm_per_s": null, "quadrupole_splitting_mm_per_s": -0.42, "Vzz_1e21_V_per_m2": -3.96, "asymmetry": 0, "Vzz_axis": "along c"}, "Au2": {"isomer_shift_mm_per_s": null, "quadrupole_splitting_mm_per_s": 0.61, "Vzz_1e21_V_per_m2": 5.72, "asymmetry": 0, "Vzz_axis": "along c"}}}, "structure": {"cell": {"a": 3.062, "c": 16.144}, "sites": [["Rh", "1a", 0, 0, 0], ["Au", "2g", 0, 0, 0.1905], ["Au", "2g", 0, 0, 0.3975], ["Zn", "1d", 0.5, 0.5, 0.5], ["Zn", "2h", 0.5, 0.5, 0.0875], ["Zn", "2h", 0.5, 0.5, 0.2939]], "relaxed_in": "r²SCAN", "starting_structure": "a calculated one from the Alexandria database"}, "ground_state": {"method": "r²SCAN", "program": "dft", "energy_above_hull_meV_per_atom": 21, "magnetic_order": "none"}, "notes_on_the_results": {"notes": ["The parameters are for atoms at rest. Velocities are for the γ ray of 77.3 keV. The splitting has the sign of eQVzz, for the ground level's tabulated quadrupole moment Q of +547 mb (Stone, IAEA, INDC(NDS)-0833, 2021). A site's number counts its element's sites in the structure's order.", "At Au1 the isomer shift comes out as +1.81 mm/s.", "At Au1, a coarser mesh of k-points changes the quadrupole splitting by 0.03 mm/s.", "At Au2 the isomer shift comes out as +1.96 mm/s.", "By Löwdin's projections in the DFT code, Au1's d orbitals hold 9.79 electrons, and dxy + dx²−y² − (dxz + dyz)/2 − dz² is 0.00, with z along the axis of Vzz; Au2's d orbitals hold 9.79 electrons, and dxy + dx²−y² − (dxz + dyz)/2 − dz² is 0.00, with z along the axis of Vzz. These counts move charge from anions to cations, so they compare only between sites with like neighbours, and to about 0.03 electron. A positive imbalance makes Vzz more positive, but uneven p orbitals, which aren't counted, often outweigh it.", "The isomer shift is against a source in Pt, from the density at the nucleus by a straight line that is fitted to the measured shifts of 12 sites. It misses those by nearly a fifth of their range, so the shift isn't given as a value."]}, "run_times": {"this_property": ["r²SCAN single point with electric field gradients (10 atoms, 2,646 k-points): 1.9 min on 4 vCPUs (Intel Xeon).", "r²SCAN single point with electric field gradients on a coarser k-mesh as a check (10 atoms, 1,350 k-points): 35 s on 4 vCPUs (Intel Xeon).", "r²SCAN single point (10 atoms, 576 k-points): 31 s on 4 vCPUs (AMD EPYC).", "Together these used 12 vCPU-minutes."]}}